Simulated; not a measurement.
{"formula": "Rb3Na2AuSb2", "space_group": "R-3m", "property": "spin–orbit splittings at the band edges", "method": {"name": "r²SCAN with spin–orbit coupling", "program": "dft", "known_error": "In our tests on 11 semiconductors with no atom heavier than tellurium, r²SCAN's split-off energies were typically 5% under the measured ones (in Carrier and Wei, arXiv:cond-mat/0403409), while its gaps are usually too narrow, and its spin splittings have had only one test against measurement (Sakano et al., arXiv:1205.3005)."}, "notes": ["The bands, and so the gap, were made self-consistent with spin–orbit coupling, with no atom moved.", "The crystal has an inversion, which with time reversal keeps every level twofold, so no band's spins are split.", "Coordinates of k are in the reciprocal axes of the conventional cell.", "The remaining notes are on the crystal's structure and ground state.", "The gap in r²SCAN+rVV10 is typically 20 to 30% too narrow, by our tests.", "With spin–orbit coupling a gap in r²SCAN+rVV10 is usually too narrow, so it needn't be nearer the real one than the gap without."], "structure": {"cell": {"a": 5.751, "c": 28.078}, "sites": [["Rb", "3a", 0, 0, 0], ["Rb", "6c", 0, 0, 0.1348], ["Na", "6c", 0, 0, 0.2843], ["Au", "3b", 0, 0, 0.5], ["Sb", "6c", 0, 0, 0.405]], "relaxed_in": "r²SCAN+rVV10", "starting_structure": "a guess, made by putting other elements into another crystal's structure, and relaxing or resizing it with learned potentials"}, "values": {"r²SCAN_gap_without_the_coupling_eV": 1.3, "r²SCAN_gap_with_the_coupling_eV": 1.11, "valence_top_at": "zone-boundary point k = (0, 0, 1.5)", "conduction_bottom_at": "Γ", "valence_spin_splitting_meV": 0, "valence_spin_splitting_coefficient_α_eV_Å": 0, "conduction_spin_splitting_meV": 0, "conduction_spin_splitting_coefficient_α_eV_Å": 0}, "ground_state": {"method": "r²SCAN+rVV10", "program": "dft", "energy_above_hull_meV_per_atom": 0, "magnetic_order": "none"}, "notes_on_the_results": {"notes": ["Without the coupling, neither edge is a threefold level that lies clear of the other bands, so no split-off energy is given."]}, "run_times": {"this_property": ["r²SCAN single point, 2 runs (8 atoms): 7 s (32 k-points) and 18 s (196 k-points) on 4 vCPUs (Intel Xeon).", "r²SCAN single point with band energies, 2 runs (8 atoms, 32 k-points): 12 s (bands at 6 k-points) and 13 s (bands at 39 k-points) on 4 vCPUs (Intel Xeon).", "r²SCAN+SOC single point with band energies (8 atoms, 32 k-points, with a search for the band edges over many further k-points): 7 s on 16 vCPUs (Intel Xeon).", "Together these used 5.2 vCPU-minutes."]}}